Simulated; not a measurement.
{"formula": "Ag3SbTe4", "space_group": "Pmn2_1", "property": "band gap", "method": {"name": "HSE06, without phonons or spin–orbit coupling, but for the values that name the coupling", "program": "dft", "known_error": "In our tests on 80 compounds of Cu or Ag, HSE06 missed the measured gap by 0.35 eV on average, and was usually too narrow."}, "notes": ["The change that spin–orbit coupling makes to the gap is from HSE06 made self-consistent with it.", "The remaining notes are on the crystal's structure and ground state.", "r²SCAN+rVV10 puts Cu's and Ag's filled d levels too high, so such a compound's gap is typically 0.6 to 1.1 eV too narrow, and can close."], "caution": "Some of these results are doubtful; see the notes after them.", "values": {"band_gap_eV": 0.22, "gap_type": "direct", "valence_top_at": "Γ", "conduction_bottom_at": "Γ", "least_direct_gap_eV": 0.22, "band_gap_with_spin_orbit_eV": 0.0}, "structure": {"cell": {"a": 8.965, "b": 7.778, "c": 7.442}, "sites": [["Ag", "2a", 0, 0.1513, 0], ["Ag", "4b", 0.2416, 0.3201, 0.47], ["Sb", "2a", 0, 0.8327, 0.4846], ["Te", "2a", 0, 0.1611, 0.6236], ["Te", "2a", 0, 0.814, 0.1122], ["Te", "4b", 0.249, 0.343, 0.1025]], "relaxed_in": "r²SCAN+rVV10", "starting_structure": "a calculated one from the Alexandria database"}, "ground_state": {"method": "r²SCAN+rVV10", "program": "dft", "energy_above_hull_meV_per_atom": 83, "band_gap_eV": 0.0, "band_gap_with_spin_orbit_eV": 0.0, "magnetic_order": "none"}, "notes_on_the_results": {"notes": ["With the coupling, any gap is under 0.05 eV.", "The remaining notes are on the crystal's structure and ground state.", "Another structure of this formula, one from Alexandria in space group C2/m, lies 60 meV per atom below the crystal.", "Spin–orbit coupling takes the ground state's density of states at the Fermi level from 0.03 to 0.05 per eV per atom."]}, "run_times": {"this_property": ["HSE06 single point with band energies, 4 runs (16 atoms, 36 k-points): from 73 s (bands at 9 k-points) to 93 s (bands at 5 k-points) on 32 vCPUs (AMD EPYC), summing to 5.6 min.", "HSE06 single point with band energies, 7 runs (16 atoms): from 67 s (8 k-points, bands at 4 k-points) to 3.0 min (3×3×3 k-mesh, bands at 7 k-points) on 16 vCPUs (AMD EPYC), summing to 14 min.", "HSE06 single point (16 atoms, 36 k-points): 2.5 min on 32 vCPUs (AMD EPYC).", "HSE06 single point, 2 runs (16 atoms): 81 s (8 k-points) and 3.0 min (3×3×3 k-mesh) on 16 vCPUs (AMD EPYC).", "HSE06+SOC single point with band energies (16 atoms, 3×3×3 k-mesh, bands at 2 k-points): 1.8 h on 8 vCPUs (AMD EPYC).", "Together these used 24 vCPU-hours."]}}